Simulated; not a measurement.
{"formula": "Ta6PtSn", "space_group": "Pm-3", "property": "relaxed structure and formation energy", "method": {"name": "r²SCAN", "program": "our DFT code", "known_error": "On alloys and other crystals with few anions or none in our tests, it missed measured formation enthalpies by 0.05 eV per atom and volumes by 1.5% on average. Its competing phases and elements may have used any of our builds. Put on one zero, their energies agreed within 0.13 meV per atom in nine of ten, but about one magnetic run in fifty ended in another state."}, "notes": ["A learned potential took the relaxation's first steps, and DFT finished it. No distortion of lower symmetry was looked for, except any that an order of spins or orbitals brings, so the crystal may be unstable against one.", "The values with spin–orbit coupling rest on a further run, with no atom moved and the spins started along c. All the others leave it out. In our tests on six compounds, our DFT code and VASP differed by 0.01 eV per atom on average in the coupling's effect on the formation energy.", "The hull is built from a list of measured and predicted phases of these elements, in the same method. Most of those were relaxed by a learned potential and then loosely by DFT, which in a few left the potential's cell as it was.", "In our tests the cohesive energies of 22 transition metals missed by 0.4 eV per atom on average, and a compound carries its elements' errors in proportion.", "The states at the Fermi level are averaged over about 0.1 eV.", "The formation energy is relative to bcc Ta, fcc Pt and grey Sn.", "Our list of phases has no other structure of this formula, so none was compared.", "r²SCAN puts grey tin, the reference for Sn, about 0.1 eV per atom too far below white tin, the metal (against the real difference in Mehl et al., arXiv:2010.07168). So a metal's formation energy can be about 0.1 eV too high for each Sn atom, as our fit to measured intermetallics also finds, with a wide scatter. That changes its energy above the hull only where elemental Sn is a competing phase."], "caution": "Some of these results are doubtful; see the notes after them.", "structure": {"cell": {"a": 5.229}, "sites": [["Ta", "6f", 0.2463, 0, 0.5], ["Pt", "1a", 0, 0, 0], ["Sn", "1b", 0.5, 0.5, 0.5]], "relaxed_in": "r²SCAN", "before_relaxation": {"source": "a calculated one from the Open Quantum Materials Database", "space_group": "Pm-3", "cell": {"a": 5.254}, "sites": [["Ta", "6f", 0.2461, 0, 0.5], ["Pt", "1a", 0, 0, 0], ["Sn", "1b", 0.5, 0.5, 0.5]]}}, "values": {"formation_energy_eV_per_atom": -0.22, "energy_above_hull_meV_per_atom": 58, "cohesive_energy_eV_per_atom": 7.3, "band_gap_eV": 0.0, "states_at_fermi_level_per_eV_per_atom": 1.26, "unenhanced_sommerfeld_coefficient_mJ_per_K2_per_mol_of_atoms": 2.98, "density_g_per_cm3": 16.25, "volume_Å3_per_atom": 17.87, "magnetic_order": "ferromagnetic", "kind_of_order_is_decided_in_this_method": false, "net_moment_μB_per_formula_unit": 0.74, "formation_energy_with_spin_orbit_eV_per_atom": -0.239, "band_gap_with_spin_orbit_eV": 0.0, "dimensions_of_bonding": 3, "is_polar": false, "nearest_neighbours_Å": {"Ta–Ta": 2.58, "Ta–Pt": 2.91, "Ta–Sn": 2.93}, "neighbours": {"Ta": "10 Ta (1 at 2.58, 1 at 2.65 and 8 at 3.20 Å), 2 Pt at 2.91 Å and 2 Sn at 2.93 Å", "Pt": "12 Ta at 2.91 Å [icosahedron]", "Sn": "12 Ta at 2.93 Å [icosahedron]"}, "lowest_mixture_of_other_formulas": [{"formula": "Ta13Pt3", "space_group": "Pmmm", "share_of_atoms": 0.667, "formation_energy_eV_per_atom": -0.381, "structure_is_from": "our own calculations"}, {"formula": "Ta13Sn3", "space_group": "Pmmm", "share_of_atoms": 0.256, "formation_energy_eV_per_atom": -0.091, "structure_is_from": "our own calculations"}, {"formula": "Sn", "share_of_atoms": 0.077}], "energy_above_that_mixture_meV_per_atom": 58}, "notes_on_the_results": {"notes": ["The magnetic order is undecided, since the lowest states are too close to rank with confidence. DFT often gives a metal weak moments that the real one lacks, so this one's may not be real.", "Its states at the Fermi level have no value with spin–orbit coupling, since the ground state and the further runs with it and without it don't all have the same net moment, which may or may not be the coupling's doing.", "The moments vanish in a run with spin–orbit coupling, so the magnetic order that is given may exist only without it."]}, "run_times": {"relaxation_and_ground_state": ["The learned potential PET-MAD, first guess at the structure, which DFT may not use (8 atoms): 14 s on 4 vCPUs (AMD EPYC).", "Our DFT code, r²SCAN single point, 9 runs (8 atoms): from 8 s (250 k-points, light settings) to 26 s (250 k-points, spin-polarised, light settings) on 4 vCPUs (AMD EPYC), summing to 2.2 min.", "Our DFT code, r²SCAN single point (16 atoms, 5×5×5 k-mesh, spin-polarised, light settings): 11 s on 16 vCPUs (AMD EPYC).", "Our DFT code, r²SCAN relaxation (8 atoms, 250 k-points, 5 steps): 13 s on 4 vCPUs (AMD EPYC).", "Our DFT code, r²SCAN single point with band energies (8 atoms, 686 k-points, bands at 100 k-points, spin-polarised): 13 s on 16 vCPUs (AMD EPYC).", "Our DFT code, r²SCAN single point with density of states (8 atoms, 128 k-points, 1,024-point k-mesh for the density of states, spin-polarised): 18 s on 4 vCPUs (AMD EPYC).", "Our DFT code, r²SCAN+SOC single point with density of states (8 atoms, 128 k-points, 1,024-point k-mesh for the density of states): 41 s on 16 vCPUs (AMD EPYC).", "Together these used 29 vCPU-minutes."]}}